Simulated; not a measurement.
{"formula": "RbLaS2", "space_group": "R-3m", "property": "infrared spectrum", "method": {"name": "r²SCAN+rVV10, from the harmonic vibrations at Γ and the Born charges, with the response to a field in r²SCAN", "program": "dft", "known_error": "In our tests of r²SCAN on 200 measured infrared and Raman lines of 41 crystals, half of the frequencies were within 1.6% and nine in ten within 7%, soft ones worst, but no intensity was compared with a measurement."}, "notes": ["By symmetry, the optical modes are A1g + Eg, seen in Raman spectra alone; and 2A2u + 2Eu, seen in infrared spectra alone.", "The lines are at their harmonic, transverse frequencies. Stability away from Γ wasn't calculated. Intensities are areas, averaged over directions and for a mole of the formula as it's written. A relative one has the largest as 100, and is null where symmetry forbids the line. Brackets give the direction of the field that is absorbed. Only the main shares of the kinetic energy are given. A line with no motion named may still stretch bonds.", "The remaining notes are on the crystal's structure and ground state.", "The gap in r²SCAN+rVV10 is typically 20 to 30% too narrow, by our tests."], "values": {"infrared_active_lines": 4, "strongest_line_cm-1": 168, "its_intensity_km_per_mol": 1202, "total_intensity_km_per_mol": 1482, "highest_polar_longitudinal_frequency_cm-1": 286, "lines": [{"frequency_cm-1": 73, "symmetry": "Eu (⊥ c)", "relative_intensity": 0, "raman_active": false, "kinetic_energy": "Rb 68%, La 29%"}, {"frequency_cm-1": 119, "symmetry": "A2u (∥ c)", "relative_intensity": 5, "raman_active": false, "kinetic_energy": "Rb 70%, La 18%"}, {"frequency_cm-1": 168, "symmetry": "Eu (⊥ c)", "relative_intensity": 100, "raman_active": false, "kinetic_energy": "S 75%, La 23%", "motion": "stretches La–S"}, {"frequency_cm-1": 192, "symmetry": "Eg", "relative_intensity": null, "raman_active": true, "kinetic_energy": "S 100%", "motion": "stretches La–S"}, {"frequency_cm-1": 219, "symmetry": "A2u (∥ c)", "relative_intensity": 19, "raman_active": false, "kinetic_energy": "S 66%, La 34%", "motion": "stretches La–S"}, {"frequency_cm-1": 246, "symmetry": "A1g", "relative_intensity": null, "raman_active": true, "kinetic_energy": "S 100%"}]}, "structure": {"cell": {"a": 4.296, "c": 22.793}, "sites": [["Rb", "3a", 0, 0, 0], ["La", "3b", 0, 0, 0.5], ["S", "6c", 0, 0, 0.2337]], "relaxed_in": "r²SCAN+rVV10", "starting_structure": "a measured one from the Crystallography Open Database"}, "ground_state": {"method": "r²SCAN+rVV10", "program": "dft", "energy_above_hull_meV_per_atom": 0, "magnetic_order": "none"}, "notes_on_the_results": {"notes": ["The Born charges, as means over directions and each element's atoms, are 1.25 for Rb, 3.64 for La and −2.45 for S."]}, "run_times": {"this_property": ["r²SCAN+rVV10 finite-difference Γ-point phonons with their ground state (4 atoms, 81 k-points): 2.2 min on 4 vCPUs (AMD EPYC).", "r²SCAN DFPT permittivity and Born charges with their ground state (4 atoms, 81 k-points, 400-point k-mesh for the field's response in a reduced basis): 2.0 min on 4 vCPUs (Intel Xeon).", "Together these used 17 vCPU-minutes."]}}